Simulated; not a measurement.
{"property": "binding energies and charge levels of a defect pair", "host": "orthorhombic Si₂N₂O", "formula": "Si2N2O", "space_group": "Cmc2_1", "defect": "F on a site of O next to a vacancy of O", "symbol": "F_O–v_O", "method": "The defects' values and the gaps are calculated by DFT, and not measured. The main ones are the hybrid HSE06's, with PBE0's and r²SCAN's beside them where those were obtained. The program is the DFT code, a plane-wave PAW code, at 420 eV, with one mean-value k-point in each supercell. In every functional the cell is held at r²SCAN's lattice, and the host's sites and the distances between them are r²SCAN's. At each charge r²SCAN relaxed many starts in the small cell (sites, bonds made or broken, spins and random moves), and the best of those in the main cell. HSE06 then relaxed the best few at the charges that might be stable, with further starts where a carrier might settle on one atom. PBE0, whose gap is wider, relaxed HSE06's lowest states again. Charged cells have Kumagai and Oba's correction (Phys. Rev. B 89, 195205), by our own code, with the static permittivity. Band edges are the perfect crystal's in the same functional, a hybrid's from a coarse mesh plus r²SCAN's change to a fine one, and they aren't shifted to the measured gap. As a check of the size, r²SCAN's lowest structures were relaxed again in the large cell. There is no spin–orbit coupling, dispersion term or vibrational energy. Each run's spin is collinear and fixed. Open shells with no net spin were tried only on dangling bonds in a covalent crystal, or where some moments had turned over by themselves. Holes on separate anions were mostly tried only with parallel spins, so their net spin is undecided.", "known_error": "Against 60 measured levels of pairs, most of them in Si and none a deep one in an oxide, this method's HSE06 missed by 0.09 eV on average and by at most 0.42, so close levels or spins may be in the wrong order, and 14 of the 60 came out metastable or at or beyond a band's edge. Against 18 measured binding energies HSE06 missed by 0.21 eV on average and by at most 0.74, nearly always binding too strongly. Other functionals' values weren't checked against measurements. Levels in wide-gap oxides and nitrides are probably less sure, since they move with the share of exact exchange. The large cell moved about 95% of r²SCAN's levels and bindings by 0.09 eV or less, though it tends to move a layered host's further. Searching 61 defects again, with three times the random moves, found a lower state in HSE06 for 5 of them, by 0.2 to 0.5 eV, and at 7 of 183 stable charges.", "definitions": "The two parts are nearest neighbours of their kinds of site, and an interstitial lies beside its partner or on an atom beside it. A binding energy is the separate parts' energy less the pair's, so it's positive where they attract. At a fixed charge the parts share it in the cheapest way that their counted states allow, which may leave a hole (h⁺) or an electron (e⁻) to the crystal. At a given Fermi level each has its own stable charge, and electrons come and go at that level. A neutral defect is the lowest of its neutral state and its charged ones with their carriers given to the crystal, at the band's edge or self-trapped. Each charge has the lowest sites, shape and spin that were found for it, so a level may join states on unlike sites. Levels are thermodynamic. Stable charges, structures and unlabelled values are HSE06's. A level at or just beyond an edge is of a localised state, and may lie inside the real gap, above all where HSE06's is too narrow. Another functional's values are for the same charges, from its own valence band, and may lie outside its own gap. They're left out where no such state was obtained in it, or its lowest isn't counted. A state isn't counted if a carrier has over 30% of its weight spread on the far half of the atoms, so shallow, hydrogen-like levels are missing, and such a donor or acceptor shows as charged across the gap. Nor is one in which the host breaks down at an extreme charge, by joining its anions with more holes than the parts bring or by further atoms leaving their sites, though most that have a milder charge's shape do count, as do most pairs with v_O at +2. Such states weren't searched in full. A state's energy is its cell's less the perfect cell's, with its electrons exchanged at the valence band's top and no reservoir for its atoms. Its nearest atoms are in Å from its middle. An atom's moment is the spin in its share of the cell, which can be a neighbour's dangling bond's. A small v is a vacancy.", "notes_with_values_in_HSE06_unless_they_name_another_method": ["Some of these results are doubtful; see the notes after them."], "band_gap_eV": {"HSE06": 6.61, "PBE0": 7.36, "r2SCAN": 5.61}, "binding_energies": {"at_fixed_charge": [{"reaction": "F_O(+1) + v_O(+2) → F_O–v_O(+3)", "binding_eV": {"HSE06": -0.9, "PBE0": -0.9, "r2SCAN": -0.89, "r2SCAN_in_the_large_cell": -0.91}}, {"reaction": "F_O(+1) + v_O(0) → F_O–v_O(+1)", "binding_eV": {"HSE06": 0.02, "PBE0": 0.02, "r2SCAN": 0.02, "r2SCAN_in_the_large_cell": 0.01}}, {"reaction": "F_O(-1) + v_O(0) → F_O–v_O(-1)", "binding_eV": {"HSE06": 0.11, "PBE0": 0.11, "r2SCAN": 0.1, "r2SCAN_in_the_large_cell": 0.11}}, {"reaction": "F_O(-1) + v_O(-1) → F_O–v_O(-2)", "binding_eV": {"HSE06": -0.15, "PBE0": -0.15, "r2SCAN": -0.14, "r2SCAN_in_the_large_cell": -0.11}}], "by_fermi_level_in_HSE06": [{"fermi_level": "the valence band's top", "reaction": "F_O(+1) + v_O(+2) → F_O–v_O(+3)", "binding_eV": {"HSE06": -0.9}}, {"fermi_level": "mid-gap", "reaction": "F_O(+1) + v_O(0) → F_O–v_O(+1)", "binding_eV": {"HSE06": 0.02}}, {"fermi_level": "the conduction band's bottom", "reaction": "F_O(-1) + v_O(-2) → F_O–v_O(-2) + e⁻", "binding_eV": {"HSE06": -0.49}}], "between_neutral_defects_in_HSE06": {"binding_eV": {"HSE06": -0.25}, "with_their_carriers_in_the_crystal": []}}, "stable_charges_in_HSE06": [3, 1, -1, -2], "charge_transition_levels": [{"transition": "(+3/+1)", "above_valence_band_eV": {"HSE06": 0.87, "PBE0": 1.26, "r2SCAN": 0.19, "r2SCAN_in_the_large_cell": 0.19}, "below_conduction_band_in_HSE06_eV": 5.74}, {"transition": "(+1/-1)", "above_valence_band_eV": {"HSE06": 3.84, "PBE0": 4.23, "r2SCAN": 3.13, "r2SCAN_in_the_large_cell": 3.12}, "below_conduction_band_in_HSE06_eV": 2.77}, {"transition": "(-1/-2)", "above_valence_band_eV": {"HSE06": 6.0, "PBE0": 6.41, "r2SCAN": 5.26, "r2SCAN_in_the_large_cell": 5.24}, "below_conduction_band_in_HSE06_eV": 0.6}], "levels_of_metastable_charges_between": [{"transition": "(+3/+2)", "above_valence_band_eV": {"HSE06": 1.24, "r2SCAN": 0.44}, "below_conduction_band_in_HSE06_eV": 5.37}, {"transition": "(+2/+1)", "above_valence_band_eV": {"HSE06": 0.5, "r2SCAN": -0.06}, "below_conduction_band_in_HSE06_eV": 6.1}, {"transition": "(+1/0)", "above_valence_band_eV": {"HSE06": 4.78, "r2SCAN": 4.03}, "below_conduction_band_in_HSE06_eV": 1.83}, {"transition": "(0/-1)", "above_valence_band_eV": {"HSE06": 2.9, "r2SCAN": 2.23}, "below_conduction_band_in_HSE06_eV": 3.71}], "levels_at_or_just_beyond_an_edge_in_HSE06": [{"transition": "(-2/-3)", "above_valence_band_eV": {"HSE06": 6.7, "PBE0": 7.11, "r2SCAN": 6.0, "r2SCAN_in_the_large_cell": 6.0}, "below_conduction_band_in_HSE06_eV": -0.09, "below_conduction_band_in_PBE0_eV": 0.25}], "parts_alone": {"F_O": {"stable_charges_in_HSE06": [1, -1], "charge_transition_levels": [{"transition": "(+1/-1)", "above_valence_band_eV": {"HSE06": 3.88, "PBE0": 4.27, "r2SCAN": 3.17, "r2SCAN_in_the_large_cell": 3.17}, "below_conduction_band_in_HSE06_eV": 2.72}], "levels_of_metastable_charges_between": [{"transition": "(+1/0)", "above_valence_band_eV": {"HSE06": 4.51, "r2SCAN": 3.77}, "below_conduction_band_in_HSE06_eV": 2.1}, {"transition": "(0/-1)", "above_valence_band_eV": {"HSE06": 3.26, "r2SCAN": 2.57}, "below_conduction_band_in_HSE06_eV": 3.35}]}, "v_O": {"stable_charges_in_HSE06": [2, 0, -1, -2], "charge_transition_levels": [{"transition": "(+2/0)", "above_valence_band_eV": {"HSE06": 1.33, "PBE0": 1.72, "r2SCAN": 0.65, "r2SCAN_in_the_large_cell": 0.65}, "below_conduction_band_in_HSE06_eV": 5.28}, {"transition": "(0/-1)", "above_valence_band_eV": {"HSE06": 5.75, "PBE0": 6.15, "r2SCAN": 5.02, "r2SCAN_in_the_large_cell": 5.03}, "below_conduction_band_in_HSE06_eV": 0.86}, {"transition": "(-1/-2)", "above_valence_band_eV": {"HSE06": 6.27, "PBE0": 6.66, "r2SCAN": 5.6, "r2SCAN_in_the_large_cell": 5.62}, "below_conduction_band_in_HSE06_eV": 0.34}], "levels_of_metastable_charges_between": [{"transition": "(+2/+1)", "above_valence_band_eV": {"HSE06": 1.67, "PBE0": 2.07, "r2SCAN": 0.87, "r2SCAN_in_the_large_cell": 0.88}, "below_conduction_band_in_HSE06_eV": 4.93}, {"transition": "(+1/0)", "above_valence_band_eV": {"HSE06": 0.99, "PBE0": 1.37, "r2SCAN": 0.43, "r2SCAN_in_the_large_cell": 0.42}, "below_conduction_band_in_HSE06_eV": 5.62}]}}, "states": [{"method": "HSE06", "charge": 3, "stable_for_fermi_levels_eV": [0.0, 0.87], "net_spin_μB": 0, "structure": "One F lies on a 2-fold site of O, with 2 Si at 1.78 Å. A 2-fold site of O is empty, 4.06 Å from the F.", "energy_eV": {"HSE06": 326.639}, "of_which_Kumagai_Oba_correction_eV": 2.101, "nearest_atoms": ["F 0.00 1.61 -1.24", "Si 1.73 1.95 -1.47", "Si -1.73 1.95 -1.47", "Si 2.15 -2.05 0.95", "Si -2.15 -2.05 0.95"]}, {"method": "HSE06", "charge": 2, "stable_for_fermi_levels_eV": null, "net_spin_μB": 1, "structure": "One F lies on a 2-fold site of O, with 2 Si at 1.78 Å. A 2-fold site of O is empty, 4.02 Å from the F. Its largest moments, in μB, are 0.31 on Si and 0.30 on Si.", "energy_eV": {"HSE06": 327.876}, "of_which_Kumagai_Oba_correction_eV": 0.923}, {"method": "HSE06", "charge": 1, "stable_for_fermi_levels_eV": [0.87, 3.84], "net_spin_μB": 0, "structure": "One F lies on a 2-fold site of O, with 2 Si at 1.78 Å. A 2-fold site of O is empty, 4.03 Å from the F. Of the host's other atoms, these have drawn together: Si–Si from 3.14 to 2.61 Å.", "energy_eV": {"HSE06": 328.38}, "of_which_Kumagai_Oba_correction_eV": 0.221, "nearest_atoms": ["F 0.00 1.63 1.19", "Si -1.30 -1.98 -1.46", "Si 1.31 -1.98 -1.46", "Si 1.74 1.93 0.97", "Si -1.75 1.93 0.97"]}, {"method": "HSE06", "charge": 0, "stable_for_fermi_levels_eV": null, "net_spin_μB": 1, "structure": "One F lies 0.81 Å from a 2-fold site of O, with 1 Si at 1.63 Å. A 2-fold site of O is empty, 4.06 Å from the F. Of the host's other atoms, these have drawn together: Si–Si from 3.14 to 2.61 Å. Its largest moments, in μB, are 0.51 on Si and 0.14 on F.", "energy_eV": {"HSE06": 333.157}, "of_which_Kumagai_Oba_correction_eV": 0}, {"method": "HSE06", "charge": -1, "stable_for_fermi_levels_eV": [3.84, 6.0], "net_spin_μB": 0, "structure": "One F lies between the sites, with 1 Si at 1.75 Å. A 2-fold site of O is empty, 4.89 Å from the F. A 2-fold site of O is empty, 1.59 Å from the F. The two empty sites are 3.36 Å apart. Of the host's other atoms, these have drawn together: Si–Si from 3.14 to 2.45 Å and Si–Si from 3.14 to 2.60 Å.", "energy_eV": {"HSE06": 336.058}, "of_which_Kumagai_Oba_correction_eV": 0.286, "nearest_atoms": ["F -0.22 1.67 -1.34", "Si -1.04 0.19 -0.87", "Si 1.41 -1.67 1.63", "Si 1.40 -0.06 -0.78", "Si -1.19 -1.62 1.58"], "next_state_found": {"method": "HSE06", "higher_by_eV": {"HSE06": 0.08}, "net_spin_μB": 0, "structure": "One F lies between the sites, with 1 Si at 1.76 Å. A 2-fold site of O is empty, 1.56 Å from the F. A 2-fold site of O is empty, 3.75 Å from the F. The two empty sites are 4.00 Å apart. Of the host's other atoms, these have drawn together: Si–Si from 3.14 to 2.46 Å and Si–Si from 3.14 to 2.62 Å."}}, {"method": "HSE06", "charge": -2, "stable_for_fermi_levels_eV": [6.0, 6.61], "net_spin_μB": 1, "structure": "One F lies between the sites, with 1 Si at 1.77 Å. A 2-fold site of O is empty, 4.87 Å from the F. A 2-fold site of O is empty, 1.60 Å from the F. The two empty sites are 3.36 Å apart. Of the host's other atoms, these have drawn together: Si–Si from 3.14 to 2.35 Å and Si–Si from 3.14 to 2.43 Å. Its largest moments, in μB, are 0.20 on Si, 0.17 on Si, 0.14 on Si and 0.12 on Si.", "energy_eV": {"HSE06": 342.063}, "of_which_Kumagai_Oba_correction_eV": 1.077, "nearest_atoms": ["F -0.23 1.69 -1.30", "Si -0.99 0.15 -0.86", "Si 1.33 -1.62 1.58", "Si 1.34 -0.10 -0.78", "Si -1.09 -1.58 1.53"], "next_state_found": {"method": "HSE06", "higher_by_eV": {"HSE06": 0.24}, "net_spin_μB": 1, "structure": "One F lies between the sites, with 3 Si at 1.94 to 2.42 Å and 1 N at 2.52 Å. A 2-fold site of O is empty, 4.46 Å from the F. A 2-fold site of O is empty, 1.46 Å from the F. The two empty sites are 3.36 Å apart. Of the host's other atoms, these have drawn together: Si–Si from 3.14 to 2.45 Å and Si–Si from 3.14 to 2.34 Å. Its largest moments, in μB, are 0.17 on Si, 0.17 on Si, 0.15 on Si and 0.15 on Si."}}, {"method": "HSE06", "charge": -3, "stable_for_fermi_levels_eV": null, "net_spin_μB": 0, "structure": "One F lies between the sites, with 1 Si at 1.78 Å. A 2-fold site of O is empty, 4.86 Å from the F. A 2-fold site of O is empty, 1.61 Å from the F. The two empty sites are 3.36 Å apart. Of the host's other atoms, these have drawn together: Si–Si from 3.14 to 2.28 Å and Si–Si from 3.14 to 2.29 Å.", "energy_eV": {"HSE06": 348.764}, "of_which_Kumagai_Oba_correction_eV": 2.345}, {"method": "HSE06", "charge": -4, "stable_for_fermi_levels_eV": null, "net_spin_μB": 1, "structure": "One F lies between the sites, with 1 Si at 1.76 Å. A 2-fold site of O is empty, 1.60 Å from the F. A 2-fold site of O is empty, 3.70 Å from the F. The two empty sites are 4.00 Å apart. Of the host's other atoms, these have drawn together: Si–Si from 3.14 to 2.30 Å, Si–Si from 2.94 to 2.39 Å and Si–Si from 3.14 to 2.39 Å. Its largest moments, in μB, are 0.28 on Si and 0.23 on Si.", "energy_eV": {"HSE06": 356.244}, "of_which_Kumagai_Oba_correction_eV": 3.878}], "search": {"charges_tried": [-5, -4, -3, -2, -1, 0, 1, 2, 3], "r2SCAN_relaxations_in_the_small_cell": 442, "r2SCAN_relaxations_in_the_main_cell": 67, "HSE06_relaxations": 26}, "host_crystal": {"lattice": "relaxed in r²SCAN", "primitive_cell_Å": ["0.0000 0.0000 4.8561", "4.4422 2.7507 0.0000", "-4.4422 2.7507 0.0000"], "atoms_Å": ["Si -2.8714 3.5795 4.8557", "Si 2.8714 1.9219 2.4276", "Si 2.8714 3.5795 4.8557", "Si -2.8714 1.9219 2.4276", "O 0.0000 1.1598 0.2482", "O 0.0000 4.3416 2.6763", "N -2.5025 3.4336 3.1812", "N 2.5025 2.0679 0.7531", "N 2.5025 3.4336 3.1812", "N -2.5025 2.0679 0.7531"], "static_permittivity_in_r2SCAN_xx_yy_zz": [5.3, 6.1, 6.4], "supercells": {"small": {"atoms": 80, "nearest_image_Å": 10.4}, "main": {"atoms": 160, "nearest_image_Å": 13.5, "matrix": [[-2, 2, 1], [-2, -2, -1], [0, -2, 1]], "k_point": [0.23, 0.27, -0.25]}, "large": {"atoms": 320, "nearest_image_Å": 17.2}}}, "notes_on_the_results": {"notes_with_values_in_HSE06_unless_they_name_another_method": ["F_O(0) has more of the host's atoms off their sites than at +1, so its further carriers may be held by the rearranged host as much as by the defect.", "As the cell gives it, F_O would also take the charge -2 within 0.3 eV of the conduction band. That isn't counted, as those electrons may be the host's own, and so may those of any level as near to that band."]}, "run_times": ["search of many r²SCAN relaxations, four at a time, in the small cell, 14 runs (79 to 80 atoms): 619 to 1,215 s each on 16 vCPUs (AMD EPYC).", "r²SCAN relaxation, in the main cell, 68 runs: 28 to 252 s each on 8 vCPUs (AMD EPYC, Intel Xeon).", "HSE06 band edges, in the primitive cell (10 atoms): 25 s on 32 vCPUs (AMD EPYC).", "r²SCAN band edges, in the primitive cell, 2 runs (10 atoms): 5 to 22 s each on 32 vCPUs (AMD EPYC).", "HSE06 relaxation, in the main cell, 27 runs: 5 to 13 s each on one H100.", "r²SCAN relaxation, in the large cell, 6 runs: 4 to 9 s each on one H100.", "PBE0 relaxation, in the main cell, 6 runs: 5 to 7 s each on one H100.", "PBE0 band edges, in the primitive cell (10 atoms): 18 s on 32 vCPUs (AMD EPYC)."]}